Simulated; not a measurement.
{"material": "amorphous As₂₀Ge₂₀Se₃₃Te₂₇", "family": "selector and phase-change alloys", "design": {"base": "Se", "second": "Ge", "second_percent": 20, "third": "Te", "third_percent": 27, "fourth": "As", "fourth_percent": 20}, "nominal_atomic_percent": {"As": 20.0, "Ge": 20.0, "Se": 33.0, "Te": 27.0}, "method": "One cell of this glass, which learned potentials quenched from the melt and DFT then relaxed. One cell's values scatter about the glass's. The melts were cooled under a load, which was chosen to bring six trial glasses near their measured densities. So fast a quench leaves more disorder than a real glass has, and the composition may really crystallise or unmix. VASP then calculated the cells in r²SCAN+rVV10 at one k-point, without spin. A cell counts as relaxed if no force is over 0.15 eV/Å. A learned potential proposes how the ions follow a strain or a field, and directions in which it slides are pinned. That can leave one cell's modulus a fifth too high. The moduli are Voigt's averages, an upper bound. Neighbours are counted within 0.4 Å of the sum of their covalent radii but not across four-membered rings, and their means are over the atoms. The mean bond length averages each kind of bond's median. The formation energy is from the elements' crystals and molecules, whose runs had their own cutoff and k-meshes, with no correction. The electrons' responses are plain r²SCAN's. The spectrum is of independent electrons on a finer mesh, with the empty bands raised by HSE06's shift. Tauc's line is fitted where α is 100,000 to 400,000 per cm. The index is at 1550 nm, from that spectrum alone. The index leaves out the defects' absorption, below the Tauc gap or under 0.25 eV in r²SCAN. A nearly gapless cell's index can be a fifth from the others'.", "check_against_measurements": {"summary": "Against measurements on chalcogenide films and glasses, this method's mean error, and its root-mean-square error in a change, were: density 3% low and 4% (32 cases, and 1 with no value); Young's modulus 14% low and 20% (32 cases); index 7% high and 11% (18 cases); dielectric constant κ 4% high and 24% (8 cases, and 2 with no value); Tauc gap 22% low and 29% (27 cases). Over amorphous materials of all sorts, they were 1% high and 2% for 50 bond lengths, and 1% high and 13% for 53 coordination numbers. Between like materials the Tauc gap did no better than predicting no change. There were too few cases to judge dielectric constant κ. No formation energy or thermal conductivity was compared.", "properties": {"density": {"bar": "met", "least_change_taken_as_resolved": "10%"}, "Young's modulus": {"bar": "missed, with an error in a change of 20%, against a bar of 13% and 44% for predicting no change", "least_change_taken_as_resolved": "22%"}, "refractive index": {"bar": "missed, with an error in a change of 11%, against a bar of 3.5% and 22% for predicting no change", "least_change_taken_as_resolved": "13%"}, "mean bond length": {"bar": "missed, with an error in a change of 2.7% among films, against a bar of 2% and 22% for predicting no change", "least_change_taken_as_resolved": "4%"}, "mean coordination number": {"bar": "missed, with an error in a change of 13% (15% among films), against a bar of 10% and 69% for predicting no change", "least_change_taken_as_resolved": "17%"}}, "failed": {"Tauc gap, between like materials": "an error in a change of 29%, against a bar of 9% and 24% for predicting no change"}}, "atoms_in_the_cell": {"As": 20, "Ge": 20, "Se": 33, "Te": 27}, "density_g_per_cm3": 4.748, "youngs_modulus_gpa": 19.993, "mean_coordination": 2.62, "mean_bond_length_angstrom": 2.504, "formation_energy_ev_per_atom": -0.052, "static_dielectric_constant": 12.725, "refractive_index": 3.099, "tauc_gap_ev": 1.076, "bulk_modulus_gpa": 14.919, "shear_modulus_gpa": 7.83, "electronic_dielectric_constant": 8.893, "hse06_gap_between_levels_at_gamma_ev": 1.285, "failures": [], "structure_from_the_learned_potential": {"cubic_cell_side_angstrom": 14.61, "positions_angstrom": {"As": [[4.292, 3.545, 2.488], [1.431, 10.479, 3.664], [6.355, 2.993, 3.838], [12.287, 6.412, 4.634], [13.519, 14.445, 5.451], [2.196, 7.093, 8.073], [7.763, 5.005, 3.216], [6.028, 8.045, 1.199], [2.762, 10.6, 14.296], [5.8, 10.654, 4.726], [8.474, 0.843, 7.15], [1.144, 10.416, 8.488], [7.498, 11.789, 14.12], [5.144, 2.78, 13.034], [0.866, 8.719, 6.721], [4.472, 12.659, 5.247], [0.596, 9.35, 14.372], [12.855, 6.54, 11.037], [11.58, 12.773, 5.124], [10.765, 0.29, 8.013]], "Ge": [[3.253, 9.972, 2.018], [6.592, 14.175, 2.397], [7.66, 13.19, 10.796], [0.4, 12.409, 12.441], [8.408, 2.103, 10.811], [5.206, 2.005, 0.77], [12.07, 8.823, 8.92], [2.63, 3.753, 5.538], [1.788, 2.765, 8.906], [14.546, 5.836, 14.383], [9.367, 5.534, 10.303], [1.407, 14.289, 9.055], [7.451, 8.389, 12.537], [12.663, 9.566, 3.268], [12.271, 13.188, 2.742], [4.695, 6.133, 5.888], [12.887, 4.795, 2.805], [2.337, 3.665, 12.234], [11.258, 2.904, 5.385], [7.733, 13.041, 7.193]], "Se": [[10.417, 5.144, 5.437], [3.113, 1.467, 12.621], [0.182, 8.48, 3.088], [5.285, 8.393, 13.556], [12.97, 13.582, 12.217], [3.328, 1.008, 8.518], [11.74, 2.482, 7.639], [5.931, 14.509, 4.659], [13.105, 2.711, 3.908], [0.486, 5.005, 1.933], [8.802, 9.758, 13.986], [14.486, 13.887, 3.294], [7.444, 1.87, 1.855], [11.526, 4.586, 10.633], [5.388, 11.064, 2.353], [12.725, 10.665, 5.405], [6.631, 0.635, 10.152], [4.772, 14.247, 0.88], [1.572, 7.3, 13.546], [2.098, 12.743, 10.753], [4.533, 7.665, 7.667], [14.358, 10.137, 12.252], [4.795, 3.83, 6.594], [3.873, 4.795, 13.627], [8.077, 3.816, 9.216], [0.724, 3.46, 6.913], [10.993, 7.874, 3.255], [2.9, 4.489, 10.08], [8.997, 12.235, 9.042], [2.605, 5.999, 4.733], [2.772, 9.621, 5.443], [11.174, 8.292, 11.055], [3.82, 7.661, 2.065]], "Te": [[8.706, 2.787, 13.24], [13.218, 0.779, 14.045], [5.191, 12.575, 7.759], [9.142, 13.423, 12.874], [5.66, 11.639, 11.389], [11.096, 0.245, 1.07], [0.837, 13.162, 6.704], [14.484, 1.486, 10.118], [8.344, 5.883, 12.701], [8.429, 7.189, 8.457], [8.537, 12.503, 1.944], [13.5, 6.747, 8.359], [6.9, 9.401, 10.2], [12.157, 6.888, 14.286], [14.413, 3.871, 12.682], [1.924, 8.606, 10.21], [11.212, 4.572, 0.811], [12.099, 11.063, 1.257], [9.519, 1.041, 4.722], [1.456, 12.835, 0.153], [6.851, 6.946, 4.712], [10.154, 8.897, 7.151], [2.591, 1.965, 3.701], [10.69, 0.919, 10.551], [8.288, 11.535, 5.135], [13.235, 11.137, 8.954], [6.645, 5.442, 0.861]]}}, "structure_relaxed_by_dft": {"cubic_cell_side_angstrom": 14.656, "positions_angstrom": {"As": [[4.287, 3.64, 2.45], [1.423, 10.529, 3.617], [6.292, 3.014, 3.862], [12.321, 6.391, 4.602], [13.58, 14.52, 5.505], [2.264, 7.134, 8.067], [7.769, 4.933, 3.211], [6.068, 8.051, 1.186], [2.785, 10.618, 14.315], [5.766, 10.62, 4.707], [8.399, 0.897, 7.137], [1.224, 10.46, 8.49], [7.59, 11.775, 14.136], [5.257, 2.828, 13.054], [0.873, 8.745, 6.732], [4.426, 12.628, 5.222], [0.633, 9.37, 14.401], [12.952, 6.478, 11.219], [11.606, 12.85, 5.157], [10.685, 0.338, 8.016]], "Ge": [[3.273, 10.017, 2.011], [6.519, 14.174, 2.372], [7.681, 13.185, 10.789], [0.445, 12.444, 12.451], [8.416, 2.084, 10.954], [5.256, 2.073, 0.754], [12.217, 8.823, 9.021], [2.601, 3.796, 5.495], [1.746, 2.856, 8.899], [14.623, 5.849, 14.473], [9.456, 5.538, 10.392], [1.4, 14.386, 9.086], [7.53, 8.452, 12.58], [12.675, 9.61, 3.274], [12.288, 13.251, 2.775], [4.71, 6.186, 5.844], [12.871, 4.773, 2.774], [2.356, 3.665, 12.3], [11.224, 2.924, 5.405], [7.657, 13.125, 7.17]], "Se": [[10.432, 5.181, 5.454], [3.174, 1.478, 12.641], [0.152, 8.537, 3.039], [5.342, 8.392, 13.569], [13.098, 13.676, 12.223], [3.295, 1.1, 8.515], [11.629, 2.566, 7.688], [5.905, 14.476, 4.664], [13.08, 2.706, 3.936], [0.469, 5.062, 2.007], [8.835, 9.689, 14.193], [14.511, 13.943, 3.344], [7.445, 1.834, 1.917], [11.584, 4.531, 10.833], [5.36, 11.191, 2.341], [12.818, 10.743, 5.381], [6.648, 0.619, 10.269], [4.725, 14.388, 0.825], [1.6, 7.296, 13.599], [2.132, 12.8, 10.737], [4.591, 7.754, 7.601], [14.45, 10.172, 12.262], [4.768, 3.878, 6.556], [3.928, 4.842, 13.626], [8.121, 3.82, 9.368], [0.695, 3.509, 6.876], [11.009, 7.913, 3.28], [2.766, 4.597, 10.131], [9.011, 12.337, 8.985], [2.598, 6.055, 4.72], [2.737, 9.628, 5.429], [11.325, 8.301, 11.16], [3.848, 7.706, 2.063]], "Te": [[8.584, 2.616, 13.424], [13.319, 0.762, 14.133], [5.118, 12.67, 7.757], [9.334, 13.197, 12.749], [5.644, 11.695, 11.289], [11.151, 0.268, 1.071], [0.851, 13.207, 6.745], [14.512, 1.549, 10.134], [8.424, 5.994, 12.763], [8.535, 7.22, 8.555], [8.493, 12.544, 1.895], [13.612, 6.703, 8.543], [7.042, 9.443, 10.224], [12.243, 6.912, 14.373], [14.48, 3.8, 12.845], [2.08, 8.658, 10.198], [11.259, 4.534, 0.73], [12.052, 11.128, 1.299], [9.541, 1.011, 4.733], [1.444, 12.846, 0.146], [6.888, 6.928, 4.655], [10.336, 8.851, 7.231], [2.568, 2.019, 3.645], [10.695, 0.917, 10.585], [8.216, 11.389, 5.278], [13.346, 11.154, 9.021], [6.635, 5.471, 0.877]]}}, "run_times": ["melt and quench on a learned NEP in LAMMPS, and an anneal on PET-MAD-S 1.6, 6 runs (100 atoms): 1,058 to 1,164 s each on 4 vCPUs (AMD EPYC).", "r²SCAN+rVV10 relaxation in VASP, 6 runs (100 atoms): 504 to 1,632 s each on 16 vCPUs (AMD EPYC).", "r²SCAN response to a field in VASP, 4 runs (100 atoms): 1,616 to 2,787 s each on 16 vCPUs (AMD EPYC, Intel Xeon).", "r²SCAN+rVV10 force constants in VASP, 4 runs (100 atoms): 326 to 612 s each on 16 vCPUs (AMD EPYC, Intel Xeon).", "r²SCAN+rVV10 elastic constants in VASP, 6 runs (100 atoms): 665 to 1,403 s each on 16 vCPUs (AMD EPYC, Intel Xeon).", "HSE06 levels in VASP, 4 runs (100 atoms): 152 to 238 s each on 16 vCPUs (AMD EPYC).", "r²SCAN optical spectrum in VASP, 4 runs (100 atoms): 357 to 653 s each on 16 vCPUs (AMD EPYC, Intel Xeon)."]}